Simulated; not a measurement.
{"formula": "SrY2F8", "space_group": "C2/m", "property": "band gap under pressure", "method": {"name": "r²SCAN, from cells of slightly less and more volume with the shape and atoms relaxed, at 0 K", "program": "dft", "known_error": "In our tests of r²SCAN on nine mostly stiff crystals without moments, the gap's dE/d ln V was on average 1.0 eV from the measured one and its dE/dP 7 meV per GPa, though a soft crystal's error per GPa can be many times that."}, "notes": ["The remaining notes are on the crystal's structure and ground state.", "The gap of a halide in r²SCAN is typically 25 to 35% too narrow, by our tests."], "values": {"gap_slope_with_pressure_meV_per_GPa": 26.6, "gap_slope_with_log_volume_eV": -2.36, "least_direct_gap_slope_with_log_volume_eV": -1.84, "hydrostatic_bulk_modulus_GPa": 89.0}, "structure": {"cell": {"a": 6.891, "b": 10.237, "c": 4.203, "beta": 101.83}, "sites": [["Sr", "2a", 0, 0, 0], ["Y", "4h", 0, 0.3219, 0.5], ["F", "4g", 0, 0.2472, 0], ["F", "4i", 0.3794, 0, 0.2063], ["F", "8j", 0.1887, 0.1354, 0.5723]], "relaxed_in": "r²SCAN", "starting_structure": "a calculated one, made by putting other elements into a structure from the Materials Project or the Crystallography Open Database and relaxing it with the learned potential PET-OMat"}, "ground_state": {"method": "r²SCAN", "program": "dft", "energy_above_hull_meV_per_atom": 22, "band_gap_eV": 7.9, "magnetic_order": "none"}, "notes_on_the_results": {"notes": ["With 2% less and more volume (steps of 0.02 in ln V), and the shape and atoms relaxed, the pressure changes by +1.87 and −1.69 GPa, which is a bulk modulus of 89.0 GPa. Each 1% of volume changes a by 0.30%, b by 0.28% and c by 0.37%, and the angles too.", "The r²SCAN gap changes by +45 meV when squeezed and by −49 meV when stretched, so dE/d ln V is −2.36 eV and dE/dP is 26.6 meV per GPa.", "The least direct gap changes by +35 meV when squeezed and by −39 meV when stretched, so its dE/d ln V is −1.84 eV and its dE/dP is 20.6 meV per GPa."]}, "run_times": {"this_property": ["r²SCAN relaxation in a fixed cell, 7 runs (11 atoms, 288 k-points): from 9 s (3 steps) to 21 s (4 steps) on 16 vCPUs (AMD EPYC), summing to 93 s.", "r²SCAN single point with band energies, 3 runs (11 atoms, bands at 64 k-points): from 11 s to 12 s (both of those: 80 k-points) on 4 vCPUs (AMD EPYC), summing to 34 s.", "Together these used 27 vCPU-minutes."]}}